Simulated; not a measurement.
{"what": "the Ti 2p XPS line, atom by atom", "series": ["the Ti 2p line in this stack, by the atom's bonds and depth, with typical atoms of the commonest and the most unlike bondings", "the Ti 2p line of Ti in each bonding at an interface, from that of the TiN electrode there, by the stack"], "stack": "amorphous HfO₂ between TiN(001) electrodes with 5.2 more O per nm²", "model": "The clean cell has 301 atoms and an area of 116 Å², with sides of 10.8 and 10.8 Å. It repeats the electrode and the oxide with no vacuum, so it's a shorted capacitor with two interfaces, whose outer planes of metal are 20.0 Å apart. The electrode is 5 atomic planes of rock-salt TiN(001). It has r²SCAN's lattice. The oxide has 6 O atoms beyond its formula for each interface. So thin a glass lies partly in layers along the electrodes. In r²SCAN this glass's bands lie about 0.3 eV higher in its middle than near its faces, which a charged defect feels. The learned potential PET-MAD melted the oxide and cooled it over 19 ps to its bulk's density, with springs that kept the electrode whole and the layers from mixing. r²SCAN took the lowest of 3 such stacks, tried 14 local disturbances on it (none of the last round lowered it by over 0.06 eV), and relaxed its atoms and period. It is one model, and a real interface has many structures. A barrier comes from a straight line through the oxide's inner potentials, extended towards the metal, though in a glass they can bend. ", "method": "XPS binding energies by ΔSCF in VASP 6.6.1, with plane waves to 420 eV and PAW potentials, in the meta-GGA r²SCAN, the meta-GGA LAK and the GGA PBEsol, each self-consistent. A binding energy is the total energy with one core electron taken from one atom, less the ground state's, with the atoms held. The valence electrons relax about the hole. The hole is spherical and has no spin, and the other core electrons are frozen, so there are no multiplets, spin–orbit splittings, satellites or widths. The structures were relaxed beforehand in our DFT code's r²SCAN. The runs have the one k-point (¼, ¼, 0), 0.2 eV of Gaussian smearing and no spin. The electron goes to the Fermi level, so the cell stays neutral. The hole's periodic images are removed by this study's own model of a Gaussian charge between grounded plates, with the oxide's calculated optical permittivity. The metal's electrons screen the hole, partly on its own atom, whose gain is counted in the bands within about 1 eV of the Fermi level. Holes are made only in the metal and within about 5.5 Å of it, since in so small a cell a further one and its images can pull the oxide's conduction band down to the Fermi level. The PAW files are Hf_sv_GW, N, O and Ti_sv. Where mixing didn't settle, a run went on by direct minimisation, and any error from FEXCP is that first try's.", "known_errors": "Against measurements, this study's HSE06 values (r²SCAN's at metals) were off on average by 0.32 eV (28.4%) in 55 shifts of atoms at interfaces or defects (with the right sign in 50 of the 51 of 0.3 eV or more), 0.33 eV (12.1%) in 16 shifts between layers (with the right sign in 16 of the 16 of 0.3 eV or more) and 0.42 eV (42% of a typical shift of 1 eV) in 38 lines counted from another element's or from a metal's Fermi level. Our marks are 25% with nine right signs in ten for each of the first two groups, and 0.5 eV for the third. By those, the first misses. Without GeO₂'s values, whose miss led us to change Ge's PAW file, the first group was 0.29 eV (26.6%) off, and the first misses. 49 more measured values have no calculated one. A measured peak's assignment to a bonding is itself often inferred, and some were measured on another shell, as Ga's and Ge's 3d. As a test of the frozen core, HSE06's shifts between gas molecules were set against all-electron ΔSCF in PySCF: Ti 2p was, in one shift, 0.29 eV (7%) too large. The oxide's binding energies include this model's interface dipole, and are probably too high: against 18 measurements, such stacks' barriers for electrons in our DFT code's HSE06 were 0.8 eV off on average (25%) with oxidised interfaces and 1.3 eV (42%) with stoichiometric ones, mostly too low. In r²SCAN, in two stacks on Ru, a 4 × 4 mesh of k-points lowered the metal's line by 0.12 to 0.13 eV, which can be most of a metal atom's shift, and six of the oxide's by up to 0.06 eV (6% of a shift of 1 eV). In four stacks, twice the area moved eight of the oxide's lines by −0.07 to +0.12 eV. It raised most those whose hole draws part of an electron into the oxide, as happens where the barrier is low. ", "conventions": "A shift is positive where the binding energy is higher, and counts from a layer's mean line in the clean stack: Ti 2p from that of the electrode. A mean line is that of the layer's regular inner atoms, with their mean initial state and the mean screening of up to three of them. In the oxide they are those 3 to 5.5 Å from the metal, which screens them more than it would a thick film, and so unevenly that this zero is uncertain by a few tenths of an eV. A shift's initial-state part is that of the core's Kohn–Sham level in the ground state, and its final-state part is the rest, which comes from how the hole is screened. Each binding energy is calculated as a difference from the same line in a gas, and put on an absolute scale by the measured Ti 2p₃/₂ at 465.4 eV in TiCl₄ (as given in Kahk, Faraday Discuss., 236, 364, 2022). A shift uses no measured value. Bader charges are our DFT code's, in r²SCAN, without the hole. Atoms keep their numbers in the clean stack. A depth counts from the plane that divides two layers, which an interface's own atoms can lie on either side of.", "mean_lines": [{"line": "Ti 2p", "layer": "electrode", "inner_atoms": 13, "of_which_a_hole_counts_in_the_mean": 1, "shift_eV": "the zero", "Ti 2p₃/₂ binding energy from the Fermi level, eV": {"r²SCAN": 455.06, "LAK": 454.93, "PBEsol": 455.51}, "standard_deviation_of_their_initial_state_shifts_in_PBEsol_eV": 0.03}], "atoms_with_a_hole": [{"atom": "Ti19", "place": "0.6 Å outside the electrode's outer plane at interface 2", "bonds_angstrom": {"O296": 1.949, "N16": 1.982, "O228": 1.999, "N8": 2.124, "N7": 2.355, "N1": 2.424}, "bader_charge": 2.09, "Ti 2p shift, eV": {"r²SCAN": 1.2, "LAK": 1.25, "PBEsol": 1.03}, "parts_of_PBEsol's_shift_eV": {"initial_state": 0.97, "final_state": 0.06}, "Ti 2p₃/₂ binding energy from the Fermi level, eV": {"r²SCAN": 456.26, "LAK": 456.18, "PBEsol": 456.54}}, {"atom": "Ti20", "place": "0.4 Å outside the electrode's outer plane at interface 2", "bonds_angstrom": {"O297": 1.906, "O228": 1.944, "N9": 2.109, "N8": 2.174, "N17": 2.207, "N16": 2.278, "N38": 2.615}, "bader_charge": 2.09, "Ti 2p shift, eV": {"r²SCAN": 1.13, "LAK": 1.18, "PBEsol": 0.97}, "parts_of_PBEsol's_shift_eV": {"initial_state": 0.73, "final_state": 0.24}, "Ti 2p₃/₂ binding energy from the Fermi level, eV": {"r²SCAN": 456.19, "LAK": 456.1, "PBEsol": 456.47}}, {"atom": "Ti24", "place": "in the electrode's outer plane at interface 2", "bonds_angstrom": {"O301": 1.835, "N16": 2.088, "N23": 2.105, "N17": 2.14, "N4": 2.141, "N46": 2.256}, "bader_charge": 2.06, "Ti 2p shift, eV": {"r²SCAN": 0.92, "LAK": 0.97, "PBEsol": 0.77}, "parts_of_PBEsol's_shift_eV": {"initial_state": 0.53, "final_state": 0.24}, "Ti 2p₃/₂ binding energy from the Fermi level, eV": {"r²SCAN": 455.98, "LAK": 455.9, "PBEsol": 456.27}}, {"atom": "Ti77", "place": "4.3 Å into the electrode from the electrode's outer plane at interface 2", "bonds_angstrom": {"N70": 2.106, "N59": 2.115, "N75": 2.118, "N69": 2.122, "N47": 2.122, "N99": 2.148}, "bader_charge": 1.82, "Ti 2p shift, eV": {"r²SCAN": 0.01, "LAK": 0.01, "PBEsol": 0.0}, "parts_of_PBEsol's_shift_eV": {"initial_state": 0.0, "final_state": 0.0}, "Ti 2p₃/₂ binding energy from the Fermi level, eV": {"r²SCAN": 455.07, "LAK": 454.94, "PBEsol": 455.51}}], "agreement_of_the_functionals_on_those_shifts": {"margin": 0.1, "all methods": {"on_each_atom's_sign": {"agree": 3, "disagree": 0, "too_close_to_tell": 1}, "on_each_pair's_order": {"agree": 5, "disagree": 0, "too_close_to_tell": 1}}, "LAK against r²SCAN": {"on_each_atom's_sign": {"agree": 3, "disagree": 0, "too_close_to_tell": 1}, "on_each_pair's_order": {"agree": 5, "disagree": 0, "too_close_to_tell": 1}, "mean_difference": 0.0375, "mean_absolute_difference_as_percent_of_the_mean_size": 4.6, "mean_absolute_difference_in_changes_between_atoms_as_percent_of_their_mean_size": 4.0}, "PBEsol against r²SCAN": {"on_each_atom's_sign": {"agree": 3, "disagree": 0, "too_close_to_tell": 1}, "on_each_pair's_order": {"agree": 5, "disagree": 0, "too_close_to_tell": 1}, "mean_difference": -0.122, "mean_absolute_difference_as_percent_of_the_mean_size": 15.0, "mean_absolute_difference_in_changes_between_atoms_as_percent_of_their_mean_size": 13.0}}, "PBEsol's initial-state shifts of all the Ti atoms, with no hole": [{"layer": "electrode", "bonded_to": "six N", "atoms": 39, "mean_eV": 0.09, "range_eV": [-0.05, 0.24]}, {"layer": "electrode", "bonded_to": "five N and one O", "atoms": 23, "mean_eV": 0.51, "range_eV": [0.21, 0.7]}, {"layer": "electrode", "bonded_to": "five N and two O", "atoms": 2, "mean_eV": 0.84, "range_eV": [0.73, 0.94]}, {"layer": "electrode", "bonded_to": "four N and two O", "atoms": 1, "mean_eV": 0.97}], "median minutes for one hole on 32 CPUs, with each functional starting from the last one's orbitals": {"PBEsol": 18.0, "r²SCAN": 14.6, "LAK": 16.7}, "run_times": ["single points of the ground state in VASP, in PBEsol, then r²SCAN, then LAK (301 atoms): 3,814 s on 32 vCPUs (AMD EPYC).", "single points with a core hole in VASP, in PBEsol, then r²SCAN, then LAK, 4 runs (301 atoms): 2,456 to 3,951 s each on 32 vCPUs (AMD EPYC, Intel Xeon)."]}